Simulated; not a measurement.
{"formula": "VCr2Rh9", "space_group": "P4/mmm", "property": "plasma frequency and Fermi velocity", "method": {"name": "r²SCAN", "program": "The DFT code and BoltzTraP2 26.3.1", "known_error": "In our tests on 28 metals, its plasma frequencies missed the measured ones by 13% in the median and were mostly too high, most of all in the magnets Fe and FeSn, at 1.7 and 2.6 times the measured."}, "notes": ["BoltzTraP2 interpolated the bands from 9198 irreducible k-points. The sums over the Fermi surface are at 300 K, without spin–orbit coupling. The plasma frequency is Drude's, unscreened. All electrons are taken to have one mean free path λ, which isn't calculated. Correlations that make electrons heavier are left out.", "These are the figures of the magnetic order that is given, and can change much with that order.", "The remaining notes are on the crystal's structure and ground state.", "r²SCAN puts the magnetic metals Cr, Fe and Co too low in energy beside many of their compounds, so one that has been made can seem unstable, most of all where that element is among its competing phases.", "r²SCAN can give a metal moments that are too large, or that the real one lacks, and can choose the wrong order."], "structure": {"cell": {"a": 3.787, "c": 11.352}, "sites": [["V", "1a", 0, 0, 0], ["Cr", "2g", 0, 0, 0.3353], ["Rh", "1c", 0.5, 0.5, 0], ["Rh", "2e", 0, 0.5, 0.5], ["Rh", "2h", 0.5, 0.5, 0.3322], ["Rh", "4i", 0, 0.5, 0.1635]], "relaxed_in": "r²SCAN", "starting_structure": "a calculated one from the Alexandria database"}, "values": {"plasma_frequency_eV": 4.66, "rms_fermi_velocity_1e5_m_per_s": 3.45, "resistivity_times_mean_free_path_1e-16_ohm_m2": 8.96, "lowest_plasma_frequency_eV": 3.78, "highest_plasma_frequency_eV": 5.04, "resistivity_times_mean_free_path_along_best_axis_1e-16_ohm_m2": 7.68, "resistivity_times_mean_free_path_along_worst_axis_1e-16_ohm_m2": 13.5}, "ground_state": {"method": "r²SCAN", "program": "dft", "energy_above_hull_meV_per_atom": 10, "magnetic_order": "antiferromagnetic"}, "notes_on_the_results": {"notes": ["The plasma frequency is 5.04 eV in the ab plane and 3.78 along c, with a root mean square of 4.66. On their own k-mesh, these sums have 0.95 states per eV and atom at the Fermi level.", "The resistivity times λ is 7.68 × 10⁻¹⁶ Ω m² in the ab plane and 13.5 along c, with a harmonic mean of 8.96."]}, "run_times": {"this_property": ["r²SCAN single point with band energies, 79 runs (24 atoms, 243 k-points, spin-polarised): from 38 s (bands at 30 k-points) to 2.5 min (bands at 219 k-points) on 16 vCPUs, summing to 2.3 h.", "BoltzTraP2, band interpolation and Boltzmann transport, 6 runs (24 atoms, 48 bands): from 6 s (30 irreducible k-points) to 1.7 min (3,159 irreducible k-points) on 4 vCPUs (Intel Xeon), summing to 2.6 min.", "BoltzTraP2, band interpolation and Boltzmann transport (24 atoms, 48 bands, 9,198 irreducible k-points): 7.7 min on 32 vCPUs (Intel Xeon).", "Together these used 42 vCPU-hours."]}}